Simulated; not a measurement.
{"formula": "RbCaNpCl6", "space_group": "P-31c", "property": "electric field gradients and quadrupole couplings", "method": {"name": "r²SCAN+U (U = 1 eV on Np)", "program": "dft", "known_error": "In our tests on 74 crystals, none a known magnet or with a U, 83 quadrupole couplings lay typically 10% from the measured ones, but small ones can be far off, and in four salts with nearly degenerate d orbitals Fe's Mössbauer splittings were mostly 1.6 to 3 times too large."}, "notes": ["The gradients are for atoms at rest. Vzz is the tensor's principal value of largest size. A coupling is the size of eQVzz/h, for the isotope's tabulated quadrupole moment Q (Stone, IAEA, INDC(NDS)-0833, 2021).", "Spin–orbit coupling is left out, which can move the gradients at and beside Np. In our tests it moved some heavy elements' by next to nothing, and Bi's in Bi₂Se₃ by over half.", "The gradients are those of the magnetic state, whose order, uneven filling of the orbitals or slight distortion can give a site a gradient or an asymmetry that the structure's symmetry forbids. Where it makes a site's atoms differ, the largest is given. An NQR line leaves out the hyperfine field of that order, which would split it.", "The remaining notes are on the crystal's structure and ground state.", "The ground state's moments on neptunium are the spins alone, without the orbital moments that spin–orbit coupling brings. The real moments on neptunium, and their order, may be quite different, or they may vanish.", "With spin–orbit coupling a gap in r²SCAN+U is usually too narrow, so it needn't be nearer the real one than the gap without.", "r²SCAN+U can choose the wrong magnetic order, or give one to a crystal that really has none."], "caution": "The crystal's structure or ground state is in some doubt; see the notes after the results.", "values": {"sites": {"Rb": {"Vzz_1e21_V_per_m2": -0.31, "asymmetry": 0.0, "isotope": "87Rb", "quadrupole_coupling_size_MHz": 1.01, "highest_NQR_line_MHz": 0.507}, "Ca": {"Vzz_1e21_V_per_m2": 0.44, "asymmetry": 0.0, "isotope": "43Ca", "quadrupole_coupling_size_MHz": 0.429, "highest_NQR_line_MHz": 0.092}, "Np": {"Vzz_1e21_V_per_m2": null}, "Cl": {"Vzz_1e21_V_per_m2": -2.8, "asymmetry": 0.61, "Vzz_axis": "at 86° to its shortest bond (to Ca)", "isotope": "35Cl", "quadrupole_coupling_size_MHz": 5.53, "highest_NQR_line_MHz": 2.93}}}, "structure": {"cell": {"a": 7.265, "c": 13.804}, "sites": [["Rb", "2b", 0, 0, 0], ["Ca", "2c", "1/3", "2/3", 0.25], ["Np", "2d", "2/3", "1/3", 0.25], ["Cl", "12i", -0.0028, 0.3685, 0.6405]], "relaxed_in": "r²SCAN+U (U = 1 eV on Np)", "starting_structure": "a calculated one from the Alexandria database"}, "ground_state": {"method": "r²SCAN+U", "program": "dft", "energy_above_hull_meV_per_atom": 41, "magnetic_order": "ferromagnetic", "kind_of_order_is_decided_in_this_method": false}, "notes_on_the_results": {"notes": ["In 10²¹ V/m², Vzz comes out as +12.3 (asymmetry 0.00) at Np. That isn't given as a value, since the f shell may be partly filled, and this calculation can't be relied on for which of its orbitals are filled.", "By Löwdin's projections, Cl's p orbital along the axis of Vzz holds 1.88 electrons, and the two across it 1.82 each on average. These counts move charge from anions to cations, so they compare only between sites with like neighbours, and to about 0.03 electron. In our tests an imbalance of under 0.2 electron followed the gradient poorly.", "The remaining notes are on the crystal's structure and ground state.", "The magnetic order is undecided, since the lowest states are too close to rank with confidence. The spins lie 7.3 Å or more apart and hardly couple, so they would be paramagnetic at all but the lowest temperatures.", "The electrons with a U may settle in several states, and this is the lowest that a search found in this cell."]}, "run_times": {"this_property": ["r²SCAN+U single point with electric field gradients (18 atoms, 75 k-points, spin-polarised): 37 s on 16 vCPUs (Intel Xeon).", "r²SCAN+U single point (18 atoms, 75 k-points, spin-polarised): 38 s on 16 vCPUs (Intel Xeon).", "Together these used 20 vCPU-minutes."]}}